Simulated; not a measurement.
{"formula": "Ag6ZnF8", "space_group": "R-3", "property": "large polarons", "method": {"name": "r²SCAN, by Fröhlich's model and Feynman's solution of it, from the band masses, the Born charges and the vibrations at Γ", "program": "dft", "known_error": "In our tests on six simple semiconductors and halides, the electrons' coupling lay within 20% of the value that follows from measurements in five (listed by Devreese, arXiv:cond-mat/0004497) and was half of it in CuCl (whose measured phonon we took from memory), and holes, edges of d or f bands and compounds of Pb, Bi or Po weren't tested."}, "notes": ["Masses are in electron masses, at the polar phonons' energy from each band edge, and α is the Fröhlich coupling. The model leaves out short-range forces, which can trap a carrier whatever its α.", "Here k is in the reciprocal vectors of the cell that is given.", "The remaining notes are on the crystal's structure and ground state.", "r²SCAN puts Cu's and Ag's filled d levels too high, so such a compound's gap is typically 1 to 2 eV too narrow, and can close."], "caution": "Some of these results are doubtful; see the notes after them.", "structure": {"cell": {"a": 7.089, "c": 14.156}, "sites": [["Ag", "18f", 0.0051, 0.4203, 0.0924], ["Zn", "3a", 0, 0, 0], ["F", "6c", 0, 0, 0.3476], ["F", "18f", 0.027, 0.2453, 0.9175]], "relaxed_in": "r²SCAN", "starting_structure": "a calculated one from the Alexandria database"}, "values": {"electron_frohlich_coupling": 2.69, "electron_polaron_binding_meV": 89, "electron_polaron_mass_m_e": 0.84, "hole_frohlich_coupling": null, "hole_polaron_binding_meV": null, "hole_polaron_mass_m_e": null, "mean_longitudinal_polar_phonon_meV": 32}, "ground_state": {"method": "r²SCAN", "program": "dft", "energy_above_hull_meV_per_atom": 16, "magnetic_order": "none"}, "notes_on_the_results": {"notes": ["ε∞ is 3.75 and ε₀ is 11.7, and 1/ε∞ − 1/ε₀, as a mean over directions, is 0.181. The longitudinal polar modes that screen most lie between 16 and 48 meV.", "Electrons, at Γ: the conductivity mass is 0.49, and α uses ⟨√m⟩² = 0.49. Summed over the polar modes, α is 2.69, and with a mean phonon of 32 meV the length √(ħ/2mω) is 15.7 Å. The polaron is bound by 88.9 meV, and its mass is 0.84.", "Holes, at a point near k = (0.04, 0.08, 0.63): the conductivity mass is 6.7, and α uses ⟨√m⟩² = 7.4, over 2 bands. Summed over the polar modes, α is 10.51, and with a mean phonon of 32 meV the length √(ħ/2mω) is 4.0 Å. The polaron is bound by 466 meV, and its mass is 1700. With the band's anisotropy, the coupling is taken to add to the polaron's mass as α = 11.72 would in a round band. The bands' mixing, which is left out, would make the polaron heavier. By direction and band, the masses run from about 2.2 to 15 or more, so one mass stands for them only roughly. The polaron's binding and mass are unsure, since so strongly coupled a carrier may well trap itself and hop, which a large polaron's model doesn't describe. None of these numbers for the holes counts as a value, since in r²SCAN another valley at the zone-boundary point k = (0.5, 0, 0.5), or a flat stretch of the band, lies within 0.05 eV of their edge, and the model leaves that out.", "With so narrow a calculated gap, ε∞ and a light band's mass can be far off, and the polarons' values with them."]}, "run_times": {"this_property": ["r²SCAN DFPT Γ-point phonons, permittivity and Born charges with their ground state (15 atoms, 5×5×5 k-mesh, further k-points of its own for the field's response): 95 s on 16 vCPUs (AMD EPYC).", "r²SCAN single point with band energies, 2 runs (15 atoms, 5×5×5 k-mesh): 9 s (bands at 77 k-points) and 17 s (bands at 393 k-points) on 16 vCPUs (AMD EPYC).", "r²SCAN single point with band energies, 4 runs (15 atoms, 5×5×5 k-mesh): from 7 s to 12 s (both of those: bands at 7 k-points) on 4 vCPUs (AMD EPYC), summing to 42 s.", "Together these used 35 vCPU-minutes."]}}